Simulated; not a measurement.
{"material": "amorphous SiO₂/largely crystalline HfO₂ with an oxide layer of 75% V and 25% Ta", "family": "dipole layers between amorphous silica and largely crystalline hafnia", "design": {"dopant": "Ta", "codopant": "V", "share": 75}, "added_cations_1e14_per_cm2": {"Ta": 1.81, "V": 5.44}, "method": "Learned potentials made this structure. NEP89 quenched the two films, and PET-MAD relaxed them, and then, with every mass set to 25 u, melted the middle of the stack at 5000 K, held it at 3200 K for 4.5 ps, cooled it to 1400 K in 9 ps and then to 100 K, and relaxed it. r²SCAN at 500 eV (PAW, Γ point, dipole correction) then relaxed it for up to 12 steps, towards 0.12 eV/Å. Atoms tagged 0 stayed where the potentials put them, and those tagged 2 moved as one body. The undoped stacks' and crystalline oxides' values were calculated beforehand in the DFT code, with the same PAW files. A threshold shift is the vacuum step of a blank, which is the same stack with a layer of HfO₂, less this stack's.", "check_against_measurements": "This method missed its check: for six elements, differences between mean shifts were 0.32 V off, where 0.25 was allowed and predicting no change gives 0.44. That supports a large change's direction, and not its size. The other quantities are unchecked. No measured shift was compared for V.", "limits": "There is no silicon channel, gate metal or fixed charge, and the layer was put at the interface by hand. The potentials have no explicit long-range electrostatics. PET-MAD's energies favour large dipoles more than r²SCAN's do, so it probably exaggerates differences between layers. The slab's free faces can set its gap. The melt's height is fixed by an assumed volume for each oxide, which the added thickness mostly repeats.", "note": "This is one small glass. Its step scatters from glass to glass by 0.6 to 1.2 V, depending on the layer, so only the mean of many is a prediction. A state's shares are as the DFT code divides it among the atoms, and another division would give other shares.", "zero_of_the_shifts": "The blank only adds HfO₂ to HfO₂, which should shift nothing, yet its vacuum step lies 0.26 ± 0.05 V from that of the stack with no layer, for an unknown cause. So the zero of these shifts is unsure by about that much, and those from the blank were mostly more negative than the measured ones.", "threshold_shift_of_all_cells_V": {"mean": -0.383, "standard_error": 0.068, "cells": 124, "mean_from_the_stack_with_no_layer": -0.123}, "r2SCAN": {"vacuum_step_hafnia_less_silica_eV": -0.7, "slab_gap_eV": 2.067, "highest_filled_state_shares": {"O": 0.95, "Si": 0.0, "Hf": 0.05, "Ta": 0.0, "V": 0.0}, "lowest_empty_state_shares": {"O": 0.22, "Si": 0.0, "Hf": 0.03, "Ta": 0.0, "V": 0.75}, "threshold_shift_V": -1.158, "largest_force_left_eV_per_angstrom": 0.105, "dopants": {"Ta": {"effective_coordination_number": 4.55, "oxygen_bond_angstrom": 1.888, "share_of_its_oxygens_on_Si": 0.11, "share_of_its_oxygens_on_Hf": 0.56}, "V": {"effective_coordination_number": 3.81, "oxygen_bond_angstrom": 1.72, "share_of_its_oxygens_on_Si": 0.13, "share_of_its_oxygens_on_Hf": 0.52}}, "Si_O_Si_bridges": 46, "oxygens_on_one_Si": 4, "O_O_bonds": 0}, "structure_from_the_learned_potentials": {"cell_angstrom": [10.5, 10.5, 30.0], "elements": "O O Si O Si O O O O O Si Si O O O O O O O Si O O Si O O O O O Si O O O O Si O Si O Si O O Si O O O Si O O O Si O Si Si Si Si Si O O O O O O O O O Si Si Si Si O Si O Si Hf O O O Hf Hf O O O O O O Hf Hf O O O O O O O O O O O O O O O Hf Hf O O Hf Hf O O Hf Hf O O O Hf O O Hf Hf Hf O Hf O O O O O Hf O O Hf Hf O Hf O O O O Hf Hf O O Hf Hf O O O Ta O O V V Ta O O O O O O O V O O V O V V O O O O O", "tags": "0001001101111000001110110011010100000101011001001011111111001111100000001122122121212221211112212222221121111222212211221121211222112111121211121111111111111111111111111111", "positions_angstrom": [[3.497, 2.172, 6.22], [4.709, 10.22, 8.547], [0.591, 2.062, 8.582], [7.356, 2.524, 9.394], [2.102, 1.363, 6.23], [1.678, 7.81, 5.122], [0.755, 2.453, 10.12], [2.738, 4.239, 10.778], [9.574, 1.588, 8.238], [8.744, 0.401, 10.375], [6.963, 4.085, 9.709], [9.532, 5.266, 11.265], [4.614, 2.436, 11.114], [1.025, 2.388, 5.565], [9.637, 4.157, 6.313], [4.038, 8.484, 5.774], [7.383, 0.137, 8.189], [5.687, 0.768, 6.38], [5.935, 0.37, 10.57], [4.316, 4.005, 11.26], [10.344, 6.092, 10.123], [10.448, 8.305, 8.855], [4.665, 1.281, 9.939], [8.293, 4.535, 10.525], [1.365, 6.654, 7.503], [8.922, 6.267, 7.934], [8.204, 7.631, 10.03], [2.501, 8.25, 9.68], [2.509, 8.99, 5.88], [9.597, 8.876, 11.947], [2.26, 10.498, 5.355], [3.215, 0.558, 10.433], [4.19, 7.248, 8.151], [8.236, 1.189, 9.057], [9.948, 6.637, 5.587], [6.011, 10.142, 7.521], [7.526, 5.428, 5.893], [4.042, 8.545, 9.224], [5.747, 3.474, 6.295], [0.738, 0.146, 11.206], [4.978, 2.168, 6.835], [8.832, 6.387, 12.254], [0.175, 4.277, 11.88], [4.911, 2.234, 8.478], [9.001, 5.64, 6.442], [7.062, 8.662, 12.045], [5.216, 6.1, 6.255], [1.629, 1.094, 7.779], [1.418, 3.392, 11.27], [0.963, 3.523, 7.942], [5.816, 9.484, 11.415], [9.457, 7.078, 9.183], [3.697, 9.316, 13.487], [2.17, 0.698, 11.713], [8.396, 7.847, 11.642], [5.659, 4.579, 10.556], [5.028, 8.409, 10.466], [4.334, 4.801, 12.687], [6.573, 4.87, 8.348], [2.074, 9.091, 7.433], [4.074, 9.406, 15.045], [4.987, 9.87, 12.716], [9.119, 0.822, 12.854], [2.503, 10.275, 13.0], [9.699, 10.446, 11.582], [6.244, 4.941, 6.741], [4.938, 7.596, 6.783], [1.471, 7.997, 8.428], [6.199, 8.6, 7.055], [1.042, 6.544, 5.904], [1.518, 5.007, 5.62], [0.704, 3.779, 6.34], [1.271, 0.931, 18.881], [4.508, 2.6, 20.99], [6.271, 6.459, 23.062], [9.771, 3.936, 22.873], [6.266, 3.816, 20.709], [8.021, 5.344, 23.355], [8.017, 9.223, 24.808], [8.025, 10.407, 21.128], [6.271, 3.935, 22.871], [8.084, 5.074, 21.24], [2.771, 6.458, 23.064], [0.87, 2.458, 20.49], [4.52, 5.345, 23.354], [1.019, 0.096, 23.34], [8.024, 6.784, 24.875], [4.474, 5.063, 21.243], [9.77, 1.216, 23.054], [1.279, 0.03, 16.998], [2.636, 7.91, 16.548], [0.879, 6.692, 18.06], [4.673, 7.934, 20.629], [4.518, 9.224, 24.812], [4.521, 6.783, 24.878], [1.044, 4.946, 21.246], [6.268, 9.187, 22.859], [4.519, 3.97, 24.824], [9.771, 6.462, 23.053], [4.518, 1.528, 24.869], [9.771, 9.19, 22.857], [6.271, 7.934, 24.445], [4.263, 6.25, 19.612], [4.479, 10.41, 21.234], [2.771, 9.185, 22.858], [8.238, 6.372, 19.589], [9.81, 3.679, 20.824], [3.087, 10.25, 19.097], [9.643, 4.505, 16.051], [1.02, 5.344, 23.353], [9.771, 7.932, 24.44], [1.021, 3.97, 24.825], [1.02, 1.528, 24.871], [2.153, 5.562, 14.114], [2.771, 7.933, 24.446], [2.77, 1.211, 23.053], [8.658, 8.47, 18.672], [4.571, 1.198, 19.493], [9.771, 2.678, 24.453], [6.27, 2.677, 24.451], [9.436, 1.726, 15.447], [8.224, 8.3, 16.706], [8.019, 3.97, 24.827], [7.787, 7.812, 20.903], [2.769, 3.934, 22.87], [6.282, 5.473, 19.488], [6.725, 1.069, 14.754], [4.519, 0.095, 23.339], [1.016, 6.783, 24.875], [6.27, 1.211, 23.057], [7.815, 1.177, 19.279], [2.674, 3.564, 20.672], [8.02, 1.528, 24.873], [2.77, 9.12, 20.708], [9.841, 4.988, 19.289], [8.094, 2.6, 20.729], [1.047, 10.192, 21.224], [1.019, 9.223, 24.811], [9.697, 9.249, 20.475], [8.02, 0.098, 23.34], [7.925, 6.364, 17.518], [0.879, 9.133, 19.108], [6.283, 9.095, 20.829], [2.77, 2.677, 24.449], [8.555, 2.707, 17.917], [6.213, 10.35, 19.289], [0.644, 2.524, 17.546], [4.469, 7.834, 16.217], [6.192, 8.89, 16.313], [10.144, 8.286, 16.236], [8.444, 0.715, 14.466], [8.081, 5.438, 15.976], [1.09, 8.716, 17.262], [3.404, 7.747, 13.072], [8.529, 9.667, 14.93], [4.998, 0.923, 17.12], [1.978, 2.231, 12.272], [6.166, 2.471, 19.137], [7.997, 6.895, 15.104], [4.608, 6.367, 15.085], [3.566, 6.065, 13.651], [10.278, 7.206, 20.416], [2.379, 7.212, 20.191], [0.942, 6.166, 19.618], [2.681, 4.978, 19.231], [9.734, 2.909, 16.776], [6.21, 0.239, 16.289], [6.871, 4.463, 15.657], [9.739, 0.534, 19.283], [4.839, 7.197, 17.9], [2.889, 2.237, 19.06], [7.622, 0.328, 17.195]]}, "structure_after_r2SCAN": {"cell_angstrom": [10.5, 10.5, 30.0], "elements": "O O Si O Si O O O O O Si Si O O O O O O O Si O O Si O O O O O Si O O O O Si O Si O Si O O Si O O O Si O O O Si O Si Si Si Si Si O O O O O O O O O Si Si Si Si O Si O Si Hf O O O Hf Hf O O O O O O Hf Hf O O O O O O O O O O O O O O O Hf Hf O O Hf Hf O O Hf Hf O O O Hf O O Hf Hf Hf O Hf O O O O O Hf O O Hf Hf O Hf O O O O Hf Hf O O Hf Hf O O O Ta O O V V Ta O O O O O O O V O O V O V V O O O O O", "tags": "0001001101111000001110110011010100000101011001001011111111001111100000001122122121212221211112212222221121111222212211221121211222112111121211121111111111111111111111111111", "positions_angstrom": [[3.497, 2.172, 6.22], [4.709, 10.22, 8.547], [0.591, 2.062, 8.582], [7.351, 2.519, 9.383], [2.102, 1.363, 6.23], [1.678, 7.81, 5.122], [0.798, 2.42, 10.12], [2.756, 4.217, 10.781], [9.574, 1.588, 8.238], [8.765, 0.443, 10.406], [6.97, 4.08, 9.707], [9.548, 5.246, 11.261], [4.635, 2.42, 11.122], [1.025, 2.388, 5.565], [9.637, 4.157, 6.313], [4.038, 8.484, 5.774], [7.383, 0.137, 8.189], [5.687, 0.768, 6.38], [5.938, 0.349, 10.582], [4.33, 3.987, 11.274], [10.349, 6.082, 10.118], [10.448, 8.305, 8.855], [4.666, 1.262, 9.951], [8.309, 4.52, 10.512], [1.365, 6.654, 7.503], [8.922, 6.267, 7.934], [8.204, 7.608, 10.024], [2.5, 8.244, 9.678], [2.509, 8.99, 5.88], [9.592, 8.853, 11.919], [2.26, 10.498, 5.355], [3.221, 0.534, 10.477], [4.19, 7.248, 8.151], [8.236, 1.189, 9.057], [9.948, 6.637, 5.587], [6.011, 10.142, 7.521], [7.526, 5.428, 5.893], [4.042, 8.541, 9.231], [5.747, 3.474, 6.295], [0.732, 0.157, 11.338], [4.978, 2.168, 6.835], [8.842, 6.364, 12.247], [0.19, 4.249, 11.864], [4.911, 2.234, 8.478], [9.001, 5.64, 6.442], [7.058, 8.62, 12.041], [5.216, 6.1, 6.255], [1.629, 1.094, 7.779], [1.443, 3.361, 11.278], [0.963, 3.523, 7.942], [5.817, 9.466, 11.436], [9.464, 7.072, 9.183], [3.766, 9.269, 13.564], [2.196, 0.671, 11.788], [8.396, 7.821, 11.636], [5.67, 4.562, 10.563], [5.015, 8.402, 10.48], [4.342, 4.768, 12.707], [6.573, 4.87, 8.348], [2.074, 9.091, 7.433], [4.162, 9.257, 15.117], [5.031, 9.849, 12.762], [9.072, 0.714, 12.971], [2.573, 10.247, 13.067], [9.676, 10.444, 11.645], [6.244, 4.941, 6.741], [4.938, 7.596, 6.783], [1.471, 7.997, 8.428], [6.199, 8.6, 7.055], [1.042, 6.544, 5.904], [1.518, 5.007, 5.62], [0.704, 3.779, 6.34], [1.31, 0.796, 19.219], [4.567, 2.455, 21.32], [6.32, 6.296, 23.374], [9.82, 3.773, 23.184], [6.322, 3.68, 21.007], [8.069, 5.18, 23.666], [8.065, 9.06, 25.12], [8.071, 10.266, 21.429], [6.32, 3.771, 23.182], [8.146, 4.935, 21.54], [2.819, 6.295, 23.375], [0.919, 2.328, 20.813], [4.569, 5.181, 23.666], [1.068, -0.067, 23.652], [8.072, 6.621, 25.186], [4.502, 4.925, 21.512], [9.818, 1.052, 23.366], [1.322, -0.065, 17.323], [2.67, 7.912, 16.746], [0.965, 6.588, 18.334], [4.759, 7.813, 20.769], [4.567, 9.06, 25.123], [4.569, 6.62, 25.189], [1.095, 4.818, 21.553], [6.316, 9.024, 23.17], [4.567, 3.807, 25.135], [9.819, 6.298, 23.364], [4.567, 1.365, 25.18], [9.819, 9.026, 23.168], [6.32, 7.77, 24.756], [4.316, 6.103, 19.852], [4.533, 10.246, 21.549], [2.819, 9.021, 23.169], [8.312, 6.236, 19.894], [9.868, 3.551, 21.14], [3.136, 10.116, 19.412], [9.676, 4.324, 16.324], [1.068, 5.181, 23.664], [9.819, 7.768, 24.751], [1.07, 3.807, 25.136], [1.068, 1.364, 25.182], [2.153, 5.58, 14.107], [2.819, 7.77, 24.757], [2.818, 1.047, 23.364], [8.713, 8.324, 18.956], [4.616, 1.066, 19.828], [9.819, 2.514, 24.764], [6.318, 2.513, 24.762], [9.504, 1.542, 15.647], [8.269, 8.161, 16.996], [8.068, 3.806, 25.138], [7.851, 7.679, 21.198], [2.817, 3.771, 23.181], [6.344, 5.343, 19.794], [6.801, 0.958, 15.011], [4.567, -0.069, 23.65], [1.064, 6.619, 25.186], [6.318, 1.048, 23.368], [7.862, 1.034, 19.554], [2.729, 3.436, 20.994], [8.068, 1.364, 25.184], [2.83, 8.972, 21.012], [9.916, 4.85, 19.576], [8.16, 2.475, 20.978], [1.103, 10.041, 21.527], [1.067, 9.059, 25.122], [9.752, 9.098, 20.79], [8.068, -0.066, 23.651], [7.99, 6.222, 17.817], [0.923, 9.007, 19.41], [6.347, 8.967, 21.137], [2.819, 2.513, 24.76], [8.549, 2.495, 18.104], [6.258, 10.225, 19.594], [0.653, 2.382, 17.855], [4.482, 7.697, 16.386], [6.204, 8.716, 16.578], [10.175, 8.234, 16.518], [8.488, 0.572, 14.637], [8.14, 5.298, 16.279], [1.125, 8.622, 17.556], [3.475, 7.709, 13.09], [8.528, 9.524, 15.12], [5.079, 0.748, 17.359], [2.012, 2.223, 12.3], [6.202, 2.34, 19.437], [8.106, 6.753, 15.4], [4.573, 6.303, 15.158], [3.593, 6.039, 13.685], [10.343, 7.066, 20.695], [2.443, 7.068, 20.493], [1.017, 6.007, 19.88], [2.685, 4.841, 19.526], [9.772, 2.713, 17.012], [6.281, 0.071, 16.524], [6.9, 4.376, 15.918], [9.785, 0.402, 19.605], [4.787, 6.873, 18.007], [2.939, 2.107, 19.392], [7.672, 0.092, 17.476]]}, "run_times": ["melt and quench of 2 cells with the learned potential PET-MAD, 64 runs (172 atoms): 4,335 to 5,712 s each on 4 vCPUs (AMD EPYC).", "r²SCAN relaxation, 128 runs (172 atoms): 114 to 1,247 s each on 16 vCPUs (AMD EPYC, Intel Xeon).", "HSE06 single point, 4 runs (172 atoms): 740 to 2,369 s each on 16 vCPUs (AMD EPYC, Intel Xeon)."]}